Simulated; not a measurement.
{"material": "amorphous SiO₂/largely crystalline HfO₂ with an oxide layer of Pr, at 3.6×10¹⁴ cations/cm²", "family": "thinner and thicker dipole layers between amorphous silica and largely crystalline hafnia", "design": {"dopant": "Pr", "codopant": null, "share": 50, "cations": 4}, "added_cations_1e14_per_cm2": {"Pr": 3.63}, "method": "Learned potentials made this structure. NEP89 quenched the two films, and PET-MAD relaxed them, and then, with every mass set to 25 u, melted the middle of the stack at 5000 K, held it at 3200 K for 4.5 ps, cooled it to 1400 K in 9 ps and then to 100 K, and relaxed it. r²SCAN in our DFT code at 500 eV (PAW, Γ point, dipole correction) then relaxed it for up to 12 steps, towards 0.12 eV/Å. Atoms tagged 0 stayed where the potentials put them, and those tagged 2 moved as one body. The undoped stacks' and crystalline oxides' values were calculated beforehand in our DFT code, with the same PAW files. A threshold shift is the vacuum step of a blank, which is the same stack with a layer of HfO₂, less this stack's. The learned potential is poor for open 4f shells, so it melted La in place of Pr, and only the DFT relaxation tells the two apart. There Pr is trivalent, with its 4f electrons held in the core, so their levels are left out of the gap. The blank's layer has as many cations as this one. What HSE06 adds to the blank is taken from a blank with eight. No cell was tested for whether bonds still join the silica to the hafnia.", "check_against_measurements": "At this dose the method failed its check. With La, Al and Y, mean shifts from the blank were 0.165 V off, where predicting no shift gives 0.166, though the three came out in the measured order. From the stack with no layer, which wasn't the check's zero, they were 0.05 V off. The measured values were interpolated or scaled from other doses, and the other elements and quantities are unchecked at this one. No measured shift was compared for Pr.", "limits": "There is no silicon channel, gate metal or fixed charge, and the layer was put at the interface by hand. The potentials have no explicit long-range electrostatics. PET-MAD's energies favour large dipoles more than r²SCAN's do, so it probably exaggerates differences between layers. The slab's free faces can set its gap. The melt's height is fixed by an assumed volume for each oxide, which the added thickness mostly repeats.", "note": "This is one small glass. Its step scatters from glass to glass by 0.6 to 1.2 V, depending on the layer, so only the mean of many is a prediction. A state's shares are as our DFT code divides it among the atoms, and another division would give other shares.", "caution": "Some of these results are doubtful; see the notes after them.", "zero_of_the_shifts": "The blank only adds HfO₂ to HfO₂, which should shift nothing, yet its vacuum step lies 0.21 ± 0.05 V from that of the stack with no layer, for an unknown cause. So the zero of these shifts is unsure by about that much, and those from the blank were mostly more negative than the measured ones.", "threshold_shift_of_all_cells_V": {"mean": -0.309, "standard_error": 0.072, "cells": 127, "mean_from_the_stack_with_no_layer": -0.095}, "r2SCAN": {"vacuum_step_hafnia_less_silica_eV": -2.087, "slab_gap_eV": 3.333, "highest_filled_state_shares": {"Si": 0.01, "O": 0.94, "Hf": 0.02, "Pr": 0.03}, "lowest_empty_state_shares": {"Si": 0.0, "O": 0.39, "Hf": 0.61, "Pr": 0.0}, "threshold_shift_V": 0.28, "largest_force_left_eV_per_angstrom": 0.056, "dopants": {"Pr": {"effective_coordination_number": 5.15, "oxygen_bond_angstrom": 2.401, "share_of_its_oxygens_on_Si": 0.42, "share_of_its_oxygens_on_Hf": 0.68}}, "Si_O_Si_bridges": 43, "oxygens_on_one_Si": 10, "O_O_bonds": 0}, "structure_from_the_learned_potentials": {"cell_angstrom": [10.5, 10.5, 28.0], "elements": "Si O O Si O O Si O O O O O O O O O O O Si Si O Si O O O O Si Si O O Si O O Si Si O Si O Si Si O O O O Si Si O O O O O O O Si Si O O O Si Si Si O O Si O O O Si O O O Si O Hf Hf O Hf O O O Hf O O Hf O O O O O O Hf Hf Hf O O O O Hf O Hf Hf O O Hf Hf O O Hf O Hf Hf O Hf O Hf O Hf O O O O O Hf O O Hf O O O Hf O O O O O O O O O O O Hf O Hf Pr Pr O O Pr O O Pr O O", "tags": "1101100101110010011011110110010001000101000001111001001000110110100010101112221221122122211212112222111212211222211211112211221211212112212211121111111111", "positions_angstrom": [[2.701, 9.458, 10.97], [3.307, 6.513, 9.933], [6.627, 9.704, 5.414], [1.057, 8.824, 15.448], [9.122, 6.161, 11.591], [6.718, 4.893, 7.608], [4.509, 2.993, 8.321], [5.888, 2.921, 9.159], [7.6, 8.615, 7.705], [1.867, 10.171, 15.422], [3.545, 5.652, 12.664], [7.014, 9.924, 10.21], [5.556, 5.339, 5.27], [1.045, 4.351, 5.931], [3.891, 9.784, 9.896], [8.348, 3.036, 8.271], [1.243, 9.675, 5.545], [7.51, 4.695, 10.187], [10.486, 5.849, 10.785], [0.204, 8.68, 6.321], [3.117, 8.185, 11.896], [7.221, 10.274, 11.825], [2.298, 0.291, 11.796], [0.102, 6.782, 9.484], [4.457, 6.346, 7.39], [1.969, 7.462, 15.544], [2.921, 6.59, 11.529], [7.862, 9.688, 6.49], [9.864, 2.401, 6.234], [10.456, 4.294, 10.378], [4.021, 10.445, 8.43], [7.293, 3.114, 5.822], [2.915, 6.08, 5.297], [0.785, 2.997, 9.869], [3.371, 5.82, 8.453], [4.822, 3.277, 6.741], [7.117, 3.914, 8.851], [9.217, 8.913, 9.877], [1.555, 5.878, 6.187], [7.544, 6.07, 11.077], [3.652, 4.265, 8.87], [3.831, 10.454, 5.31], [1.917, 5.953, 7.768], [3.85, 1.557, 8.52], [6.113, 4.17, 6.269], [1.346, 1.603, 11.693], [6.629, 5.931, 12.369], [5.039, 0.132, 14.855], [7.29, 1.343, 12.159], [1.891, 1.73, 6.163], [5.171, 9.845, 7.449], [2.115, 2.835, 10.844], [8.015, 0.734, 6.979], [0.844, 2.901, 6.667], [8.978, 9.389, 14.077], [9.223, 9.119, 5.812], [2.683, 10.059, 7.595], [0.941, 3.118, 8.281], [0.141, 8.401, 9.405], [7.693, 8.688, 9.387], [2.395, 0.167, 6.108], [1.28, 6.179, 11.749], [10.292, 5.787, 16.996], [8.362, 2.306, 6.8], [1.34, 8.989, 10.258], [4.749, 7.971, 5.391], [0.517, 7.113, 5.929], [4.431, 6.442, 5.776], [7.196, 7.267, 10.015], [0.293, 8.938, 7.928], [0.137, 1.602, 10.485], [5.069, 9.499, 5.849], [1.986, 0.722, 18.382], [6.123, 2.285, 18.524], [8.965, 0.449, 16.941], [3.664, 9.175, 20.91], [4.782, 7.426, 21.199], [6.147, 0.424, 22.671], [5.149, 5.659, 16.921], [3.663, 5.68, 20.911], [4.779, 0.425, 21.196], [7.284, 1.237, 17.336], [10.404, 8.588, 14.292], [7.445, 9.169, 22.3], [3.664, 2.178, 20.909], [2.742, 5.987, 17.881], [8.915, 5.672, 20.911], [6.191, 2.17, 20.713], [8.589, 0.419, 22.722], [9.829, 2.331, 16.997], [8.996, 7.431, 17.491], [2.197, 9.174, 22.304], [0.946, 5.511, 18.578], [3.34, 3.927, 22.723], [4.712, 2.454, 17.11], [8.677, 9.711, 12.522], [8.589, 3.918, 22.721], [4.779, 3.928, 21.197], [8.594, 7.421, 22.728], [7.442, 2.169, 22.297], [0.62, 2.209, 18.568], [7.792, 8.564, 14.82], [0.039, 8.977, 16.85], [2.194, 2.176, 22.299], [3.858, 7.353, 16.784], [0.898, 3.926, 22.673], [8.916, 9.169, 20.91], [1.156, 9.403, 18.621], [7.775, 6.011, 16.754], [10.033, 7.421, 21.202], [10.029, 3.921, 21.198], [0.945, 9.164, 20.72], [7.444, 5.67, 22.3], [10.486, 7.437, 19.021], [6.265, 9.008, 18.604], [3.346, 7.428, 22.73], [3.721, 4.184, 17.26], [5.054, 7.383, 19.0], [7.459, 3.686, 14.979], [5.304, 8.849, 16.841], [6.193, 9.167, 20.716], [6.152, 7.421, 22.673], [5.816, 8.954, 14.467], [4.971, 4.063, 19.082], [6.148, 3.924, 22.671], [2.194, 5.676, 22.303], [1.925, 3.607, 17.971], [0.941, 2.169, 20.715], [10.211, 3.974, 19.16], [8.766, 4.205, 16.328], [6.192, 5.671, 20.715], [5.279, 0.342, 19.018], [0.942, 5.67, 20.717], [7.431, 3.86, 18.172], [10.015, 0.372, 18.927], [3.34, 0.427, 22.721], [8.914, 2.168, 20.907], [4.682, 7.319, 14.845], [0.903, 7.42, 22.678], [0.898, 0.426, 22.672], [7.641, 7.263, 18.968], [6.453, 5.639, 18.508], [10.066, 4.231, 14.768], [10.03, 0.42, 21.198], [1.477, 5.345, 14.298], [5.461, 5.209, 14.152], [9.064, 0.339, 14.908], [0.662, 2.074, 13.045], [3.743, 0.348, 16.608], [2.781, 8.738, 17.837], [3.304, 4.449, 15.332], [8.887, 2.424, 13.364], [8.029, 9.248, 17.581], [6.107, 9.367, 12.574]]}, "structure_after_r2SCAN": {"cell_angstrom": [10.5, 10.5, 28.0], "elements": "Si O O Si O O Si O O O O O O O O O O O Si Si O Si O O O O Si Si O O Si O O Si Si O Si O Si Si O O O O Si Si O O O O O O O Si Si O O O Si Si Si O O Si O O O Si O O O Si O Hf Hf O Hf O O O Hf O O Hf O O O O O O Hf Hf Hf O O O O Hf O Hf Hf O O Hf Hf O O Hf O Hf Hf O Hf O Hf O Hf O O O O O Hf O O Hf O O O Hf O O O O O O O O O O O Hf O Hf Pr Pr O O Pr O O Pr O O", "tags": "1101100101110010011011110110010001000101000001111001001000110110100010101112221221122122211212112222111212211222211211112211221211212112212211121111111111", "positions_angstrom": [[2.676, 9.502, 10.966], [3.303, 6.583, 9.885], [6.627, 9.704, 5.414], [0.962, 8.894, 15.024], [9.092, 6.228, 11.54], [6.718, 4.893, 7.608], [4.509, 2.993, 8.321], [5.886, 2.93, 9.162], [7.6, 8.615, 7.705], [1.85, 10.186, 14.962], [3.473, 5.619, 12.505], [6.949, 10.025, 9.966], [5.556, 5.339, 5.27], [1.045, 4.351, 5.931], [3.867, 9.793, 9.894], [8.348, 3.036, 8.271], [1.243, 9.675, 5.545], [7.503, 4.732, 10.174], [10.443, 5.91, 10.724], [0.204, 8.68, 6.321], [3.099, 8.226, 11.888], [7.105, 10.427, 11.56], [2.299, 0.344, 11.788], [0.064, 6.82, 9.42], [4.457, 6.346, 7.39], [1.811, 7.497, 15.169], [2.892, 6.658, 11.457], [7.862, 9.688, 6.49], [9.864, 2.401, 6.234], [10.47, 4.342, 10.376], [4.021, 10.445, 8.43], [7.293, 3.114, 5.822], [2.915, 6.08, 5.297], [0.786, 3.031, 9.868], [3.371, 5.82, 8.453], [4.822, 3.277, 6.741], [7.117, 3.914, 8.851], [9.183, 8.95, 9.865], [1.555, 5.878, 6.187], [7.513, 6.133, 11.032], [3.652, 4.265, 8.87], [3.831, 10.454, 5.31], [1.917, 5.953, 7.768], [3.85, 1.557, 8.52], [6.113, 4.17, 6.269], [1.386, 1.68, 11.706], [6.581, 6.076, 12.308], [5.0, 0.219, 14.483], [7.18, 1.49, 11.845], [1.891, 1.73, 6.163], [5.171, 9.845, 7.449], [2.142, 2.864, 10.792], [8.015, 0.734, 6.979], [0.844, 2.901, 6.667], [8.893, 9.49, 13.752], [9.223, 9.119, 5.812], [2.683, 10.059, 7.595], [0.941, 3.118, 8.281], [0.11, 8.442, 9.406], [7.672, 8.72, 9.34], [2.395, 0.167, 6.108], [1.234, 6.29, 11.674], [10.108, 5.926, 16.523], [8.362, 2.306, 6.8], [1.299, 9.029, 10.28], [4.749, 7.971, 5.391], [0.517, 7.113, 5.929], [4.431, 6.442, 5.776], [7.162, 7.32, 9.978], [0.293, 8.938, 7.928], [0.108, 1.683, 10.554], [5.069, 9.499, 5.849], [1.763, 0.865, 17.865], [5.934, 2.393, 18.091], [8.793, 0.581, 16.566], [3.471, 9.309, 20.464], [4.588, 7.561, 20.753], [5.953, 0.558, 22.225], [4.955, 5.738, 16.521], [3.47, 5.815, 20.465], [4.586, 0.56, 20.75], [7.1, 1.347, 16.925], [10.321, 8.691, 13.861], [7.252, 9.304, 21.854], [3.471, 2.312, 20.463], [2.556, 6.112, 17.507], [8.721, 5.807, 20.465], [5.998, 2.304, 20.267], [8.396, 0.554, 22.276], [9.635, 2.463, 16.576], [8.787, 7.562, 16.969], [2.003, 9.308, 21.858], [0.726, 5.666, 18.13], [3.147, 4.062, 22.277], [4.497, 2.542, 16.726], [8.552, 9.854, 12.234], [8.396, 4.052, 22.275], [4.586, 4.063, 20.751], [8.401, 7.556, 22.282], [7.248, 2.303, 21.851], [0.422, 2.355, 18.132], [7.755, 8.664, 14.58], [-0.088, 9.106, 16.396], [2.001, 2.31, 21.853], [3.691, 7.46, 16.406], [0.704, 4.06, 22.227], [8.723, 9.304, 20.464], [0.977, 9.535, 18.168], [7.558, 6.11, 16.288], [9.84, 7.556, 20.756], [9.836, 4.055, 20.752], [0.752, 9.299, 20.274], [7.251, 5.805, 21.854], [10.268, 7.579, 18.559], [6.108, 9.131, 18.184], [3.152, 7.562, 22.284], [3.512, 4.278, 16.923], [4.878, 7.503, 18.567], [7.282, 3.694, 14.615], [5.156, 8.971, 16.444], [5.999, 9.302, 20.27], [5.959, 7.556, 22.227], [5.721, 9.018, 14.153], [4.792, 4.181, 18.669], [5.954, 4.059, 22.225], [2.0, 5.811, 21.857], [1.692, 3.769, 17.562], [0.748, 2.304, 20.269], [9.992, 4.125, 18.718], [8.573, 4.307, 15.914], [5.999, 5.806, 20.269], [5.077, 0.458, 18.584], [0.749, 5.804, 20.271], [7.238, 3.97, 17.761], [9.83, 0.516, 18.512], [3.147, 0.562, 22.275], [8.72, 2.303, 20.461], [4.554, 7.407, 14.525], [0.709, 7.555, 22.232], [0.705, 0.56, 22.226], [7.466, 7.367, 18.487], [6.28, 5.747, 18.074], [9.835, 4.326, 14.358], [9.837, 0.554, 20.752], [1.329, 5.368, 14.015], [5.322, 5.206, 13.959], [8.995, 0.453, 14.55], [0.738, 2.219, 13.046], [3.625, 0.426, 16.214], [2.626, 8.885, 17.437], [3.136, 4.452, 15.015], [8.874, 2.46, 13.057], [7.897, 9.397, 17.249], [6.022, 9.469, 12.283]]}, "notes_on_the_results": {"known_limit": "Where our DFT code holds a lanthanide's 4f shell in the core, it uses pslibrary's PAW files with an added f projector. That projector was set by agreement with VASP, so a repeat in VASP isn't wholly independent. "}, "run_times": ["melt and quench of 2 cells with the learned potential PET-MAD, 64 runs (154 atoms): 2,975 to 7,373 s each on 4 vCPUs (AMD EPYC, Intel Xeon).", "r²SCAN relaxation in our DFT code, 128 runs (154 atoms): 126 to 710 s each on 16 vCPUs (AMD EPYC, Intel Xeon).", "HSE06 single point in our DFT code, 4 runs (154 atoms): 412 to 942 s each on 16 vCPUs (AMD EPYC, Intel Xeon)."]}